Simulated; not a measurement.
{"formula": "Mg3In5", "space_group": "I4/mmm", "property": "plasma frequency and Fermi velocity", "method": {"name": "r²SCAN", "program": "The DFT code and BoltzTraP2 26.3.1", "known_error": "In our tests on 28 metals, its plasma frequencies missed the measured ones by 13% in the median and were mostly too high, most of all in the magnets Fe and FeSn, at 1.7 and 2.6 times the measured."}, "notes": ["BoltzTraP2 interpolated the bands from 1800 irreducible k-points. The sums over the Fermi surface are at 300 K, without spin–orbit coupling. The plasma frequency is Drude's, unscreened. All electrons are taken to have one mean free path λ, which isn't calculated. Correlations that make electrons heavier are left out."], "caution": "The crystal's structure or ground state is in some doubt; see the notes after the results.", "structure": {"cell": {"a": 6.528, "c": 8.835}, "sites": [["Mg", "2a", 0, 0, 0], ["Mg", "4c", 0, 0.5, 0], ["In", "2b", 0, 0, 0.5], ["In", "8f", 0.25, 0.25, 0.25]], "relaxed_in": "r²SCAN", "starting_structure": "a calculated one, made by putting other elements into a structure from the Materials Project or the Crystallography Open Database and relaxing it with the learned potential PET-OMat"}, "values": {"plasma_frequency_eV": 8.12, "rms_fermi_velocity_1e5_m_per_s": 12.6, "resistivity_times_mean_free_path_1e-16_ohm_m2": 9.83, "lowest_plasma_frequency_eV": 7.73, "highest_plasma_frequency_eV": 8.3, "resistivity_times_mean_free_path_along_best_axis_1e-16_ohm_m2": 9.41, "resistivity_times_mean_free_path_along_worst_axis_1e-16_ohm_m2": 10.8}, "ground_state": {"method": "r²SCAN", "program": "dft", "energy_above_hull_meV_per_atom": 17, "magnetic_order": "none"}, "notes_on_the_results": {"notes": ["The plasma frequency is 8.30 eV in the ab plane and 7.73 along c, with a root mean square of 8.12. On their own k-mesh, these sums have 0.37 states per eV and atom at the Fermi level.", "The resistivity times λ is 9.41 × 10⁻¹⁶ Ω m² in the ab plane and 10.8 along c, with a harmonic mean of 9.83.", "The remaining notes are on the crystal's structure and ground state.", "Learned potentials relaxed some other structures of this formula and put them higher, and DFT didn't calculate them, so one may still be lower."]}, "run_times": {"this_property": ["r²SCAN single point with band energies, 2 runs (8 atoms, 6×6×6 k-mesh): 11 s (bands at 46 k-points) and 17 s (bands at 114 k-points) on 4 vCPUs (AMD EPYC).", "r²SCAN single point with band energies, 7 runs (8 atoms, 6×6×6 k-mesh): from 8 s (bands at 320 k-points) to 30 s (bands at 1,800 k-points) on 16 vCPUs (AMD EPYC), summing to 88 s.", "BoltzTraP2, band interpolation and Boltzmann transport, 5 runs (8 atoms, 8 bands): from 16 s (46 irreducible k-points) to 44 s (1,800 irreducible k-points) on 4 vCPUs (AMD EPYC), summing to 2.0 min.", "Together these used 33 vCPU-minutes."]}}